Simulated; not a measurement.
{"formula": "BaZnNiF7", "space_group": "P2_1/c", "property": "orbital make-up of the electronic states", "method": {"name": "r²SCAN+U (U = 2.4 eV on Ni), with Löwdin's projections of the states", "program": "our DFT code", "known_error": "In our tests on eleven compounds of Cr to Ni, VASP's U, which acts on other orbitals than our DFT code's, gave the d states 1 to 9 points more of the valence edge, in one made the lowest empty state another band's, and moved the d states' centre up by up to 0.4 eV and the anion's p down by up to 0.6 in the five where those were compared, while another choice of orbitals often changes a share by 10 to 60% of itself."}, "notes": ["Our DFT code projects the states on free atoms' orbitals, made orthogonal by Löwdin's method, and our own script averages over energy, so counts and shares are approximate.", "A shell's centre is the mean energy of the middle 80% of its filled states, over all its element's atoms, and its marks are the means around their 10% and 90% points. Its count includes its share of the bonds, so a formally empty shell has one too.", "What a shell has below the lowest energy that is counted, as in the 2s bands of N, O and F, is left out, so its count can be short.", "In our tests against measurement (in arXiv:1505.05245 and arXiv:2007.11150), r²SCAN put the d states of Zn and Cd 1.6 to 3.2 eV too high.", "Energies are from the valence-band top, and states are counted down to −12 eV, or −17 for Ba 5p and Zn 3d. A shell may have gaps between its marks, so its centre is a mean and needn't be a level. Weight in a distant band can pull a mark far out, and the centre too.", "The U lowers the filled states of the shell that it acts on and raises the empty ones, so these figures depend on its size.", "The shares of the highest filled and the lowest empty state are means over any states that are degenerate with them. Those within 0.3 eV can differ, since a flatter band nearby can outweigh that state.", "The rest of the states lies in shells that aren't named, such as most elements' outer s, or in no orbital, as between the atoms. Most metals' empty p shells aren't projected on, so their neighbours' counts and shares take in part of that weight.", "The empty d shell of Ba is projected on for the shares, and not for the counts.", "The d shell of Ba is wide enough to take in part of the neighbours' states, so its weight in the filled states can be too high.", "These states are calculated without spin–orbit coupling, which would split Ba 5p.", "The remaining notes are on the crystal's structure and ground state.", "In our tests on five chlorides and bromides, the gap in r²SCAN with a U was up to 1.5 eV too narrow. We have tested no fluoride, whose gap may be several eV too narrow.", "r²SCAN+U can choose the wrong magnetic order, or give one to a crystal that really has none."], "caution": "The crystal's structure or ground state is in some doubt; see the notes after the results.", "values": {"filled_shells": {"Ba 5p": {"electrons_per_atom": 6.0, "centre_eV": -9.33, "lower_mark_eV": -9.4, "upper_mark_eV": -8.3}, "Zn 3d": {"electrons_per_atom": 9.9, "centre_eV": -3.01, "lower_mark_eV": -4.6, "upper_mark_eV": -0.8}, "Ni 3d": {"electrons_per_atom": 7.9, "centre_eV": -3.3, "lower_mark_eV": -5.4, "upper_mark_eV": -1.0}, "F 2p": {"electrons_per_atom": 5.7, "centre_eV": -2.68, "lower_mark_eV": -5.0, "upper_mark_eV": -0.9}}, "shares_within_0.3_eV_of_the_valence_band_top_percent": {"F 2p": 64, "Zn 3d": 24, "Ni 3d": 10, "the rest": 1}, "shares_within_0.3_eV_of_the_conduction_band_bottom_percent": {"Ni 3d": 52, "F 2p": 44, "Zn 3d": 1, "Ba 5d": 1, "the rest": 3}, "shares_of_the_highest_filled_state_percent": {"F 2p": 63, "Ni 3d": 20, "Zn 3d": 16, "the rest": 1}, "shares_of_the_lowest_empty_state_percent": {"Ni 3d": 53, "F 2p": 42, "Ba 5d": 1, "the rest": 3}, "other_spins_edge_below_the_valence_band_top_eV": 0.13, "other_spins_edge_above_the_conduction_band_bottom_eV": 1.58, "top_and_bottom_have_opposite_spins": false}, "structure": {"cell": {"a": 5.516, "b": 9.851, "c": 9.371, "beta": 92.44}, "sites": [["Ba", "4e", 0.24, 0.1859, 0.498], ["Zn", "4e", 0.1998, 0.6005, 0.309], ["Ni", "4e", 0.3045, 0.6138, 0.6878], ["F", "4e", 0.0283, 0.7044, 0.7519], ["F", "4e", 0.1277, 0.5455, 0.1167], ["F", "4e", 0.1298, 0.0519, 0.1295], ["F", "4e", 0.2451, 0.6878, 0.5126], ["F", "4e", 0.3758, 0.5468, 0.8598], ["F", "4e", 0.3971, 0.0563, 0.876], ["F", "4e", 0.4819, 0.7193, 0.2527]], "relaxed_in": "r²SCAN+U (U = 2.4 eV on Ni)", "starting_structure": "a calculated one from the Materials Project"}, "ground_state": {"method": "r²SCAN+U", "program": "our DFT code", "energy_above_hull_meV_per_atom": 14, "magnetic_order": "ferromagnetic", "kind_of_order_is_decided_in_this_method": false}, "notes_on_the_results": {"notes": ["The highest energy at which Ba 5p holds most of the states is −9.16 eV, and the next band begins 3.10 eV above that.", "The remaining notes are on the crystal's structure and ground state.", "The magnetic order is undecided, since the lowest states are too close to rank with confidence.", "The gap depends on the order: in r²SCAN+U and on the same k-points, another state, with opposed spins and no net moment, has a gap that is 0.10 eV wider.", "The electrons with a U may settle in several states, and this is the lowest that a search found in this cell."]}, "run_times": {"this_property": ["Our DFT code, r²SCAN+U single point with density of states, 2 runs (40 atoms, 45 k-points, 360-point k-mesh for the density of states, spin-polarised): 3.2 to 8.7 min each on 16 vCPUs (AMD EPYC).", "Of these, the runs added for the analysis of the shells (methods run: r²SCAN+U) used 2.3 vCPU-hours.", "Of these, the runs added for the analysis of the band edges (methods run: r²SCAN+U) used 51 vCPU-minutes.", "A calculation may also rest on runs that weren't added for it."]}}